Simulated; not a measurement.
{"formula": "Mn5Ga2Si", "space_group": "I4/mmm", "property": "relaxed structure and formation energy", "method": {"name": "r²SCAN", "program": "dft", "known_error": "On magnetic metals in our tests, it missed measured formation enthalpies by 0.08 eV per atom and volumes by 2% on average. Its competing phases and elements may have used one too. Put on one zero, their energies agreed within 0.13 meV per atom in nine of ten, but about one magnetic run in fifty ended in another state."}, "notes": ["A learned potential took the relaxation's first steps, and DFT finished it. No distortion of lower symmetry was looked for, except any that an order of spins or orbitals brings, so the crystal may be unstable against one.", "The hull is built from a list of measured and predicted phases of these elements, in the same method. Most of those were relaxed by a learned potential and then loosely by DFT, which in a few left the potential's cell as it was.", "In our tests the cohesive energies of 22 transition metals missed by 0.4 eV per atom on average, and a compound carries its elements' errors in proportion.", "The states at the Fermi level are averaged over about 0.1 eV.", "A label such as Mn1 counts that element's sites, in the structure's order.", "Our list of phases has no other structure of this formula, so none was compared.", "r²SCAN can give a metal moments that are too large, or that the real one lacks, and can choose the wrong order.", "r²SCAN's large moments on Mn made several metals' volumes over 5% too large in our tests."], "caution": "Some of these results are doubtful; see the notes after them.", "values": {"formation_energy_eV_per_atom": -0.214, "energy_above_hull_meV_per_atom": 48, "cohesive_energy_eV_per_atom": 3.53, "band_gap_eV": 0.0, "states_at_fermi_level_per_eV_per_atom": 0.44, "unenhanced_sommerfeld_coefficient_mJ_per_K2_per_mol_of_atoms": 1.04, "density_g_per_cm3": 7.17, "volume_Å3_per_atom": 12.81, "magnetic_order": "ferrimagnetic", "kind_of_order_is_decided_in_this_method": false, "net_moment_μB_per_formula_unit": 6.71, "dimensions_of_bonding": 3, "is_polar": false, "nearest_neighbours_Å": {"Mn–Mn": 2.58, "Mn–Si": 2.58, "Mn–Ga": 2.64}, "neighbours": {"Mn1": "8 Mn at 2.58 Å and 4 Si at 2.65 Å [cuboctahedron]", "Mn2": "6 Mn (2 at 2.58 and 4 at 2.65 Å), 2 Si at 2.58 Å and 4 Ga (2 at 2.64 and 2 at 2.67 Å) [cuboctahedron]", "Ga": "8 Mn (4 at 2.64 and 4 at 2.67 Å) and 4 Ga at 2.65 Å [cuboctahedron]", "Si": "12 Mn (8 at 2.58 and 4 at 2.65 Å) [cuboctahedron]"}, "shortest_distances_of_other_pairs_Å": {"Ga–Si": 3.68, "Si–Si": 3.74}, "lowest_mixture_of_other_formulas": [{"formula": "MnGa", "space_group": "P4/mmm", "share_of_atoms": 0.333, "formation_energy_eV_per_atom": -0.236, "structure_is_from": "the Materials Project"}, {"formula": "Mn3Ga", "space_group": "I4/mmm", "share_of_atoms": 0.333, "formation_energy_eV_per_atom": -0.172, "structure_is_from": "the Materials Project"}, {"formula": "Mn5Si3", "space_group": "P6_3/mcm", "share_of_atoms": 0.333, "formation_energy_eV_per_atom": -0.378, "structure_is_from": "the Materials Project"}], "energy_above_that_mixture_meV_per_atom": 48}, "structure": {"cell": {"a": 3.744, "c": 14.625}, "sites": [["Mn", "2a", 0, 0, 0], ["Mn", "8g", 0, 0.5, 0.1214], ["Ga", "4e", 0, 0, 0.2485], ["Si", "2b", 0, 0, 0.5]], "relaxed_in": "r²SCAN", "before_relaxation": {"source": "a calculated one from the Alexandria database", "space_group": "I4/mmm", "cell": {"a": 3.759, "c": 13.962}, "sites": [["Mn", "2a", 0, 0, 0], ["Mn", "8g", 0, 0.5, 0.1177], ["Ga", "4e", 0, 0, 0.2485], ["Si", "2b", 0, 0, 0.5]]}}, "notes_on_the_results": {"notes": ["The formation energy is relative to antiferromagnetic δ-Mn (lower in r²SCAN than its usual form), α-Ga and diamond Si.", "The magnetic order is undecided, since the lowest states are too close to rank with confidence."]}, "run_times": {"relaxation_and_ground_state": ["The learned potential PET-OMat, first guess at the structure, which DFT may not use (8 atoms): 8 s on 4 vCPUs (AMD EPYC).", "r²SCAN single point, 17 runs (spin-polarised): from 4 s (8 atoms, 100 k-points) to 56 s (16 atoms, 400 k-points) on 4 vCPUs, summing to 7.1 min.", "r²SCAN single point, 2 runs (16 atoms, 256 k-points, spin-polarised, light settings): 8 to 27 s each on 16 vCPUs (AMD EPYC).", "r²SCAN relaxation, 4 runs (8 atoms, 400 k-points, spin-polarised): from 12 s to 16 s (both of those: 7 steps) on 16 vCPUs, summing to 59 s.", "r²SCAN relaxation (16 atoms, 196 k-points, spin-polarised, 6 steps): 4 s on one H100 GPU.", "r²SCAN single point with band energies (8 atoms, 800 k-points, bands at 184 k-points, spin-polarised): 11 s on 16 vCPUs (AMD EPYC).", "Together these used 57 vCPU-minutes and 4 s of an H100."]}}